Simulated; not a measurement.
{"formula": "La2ThTaO6Cl3", "space_group": "Pm", "property": "Bader charges", "method": {"name": "r²SCAN, with Bader's analysis of the density", "program": "our DFT code", "known_error": "In our tests on over 100 crystals, our DFT code's and VASP's mean charges of an element differed by 0.01 e in the median, and by about 0.3 e at most, in perchlorates, where our DFT code's match a calculation with all the electrons."}, "notes": ["A Bader charge is not an oxidation state: in a salt it's usually smaller, and in an alloy it also counts how the atoms share the space.", "Our own script averages the atoms' charges, and gives any maximum of the density on a bond between two like atoms of a non-metal or metalloid to those atoms.", "The values leave out spin–orbit coupling.", "The remaining notes are on the crystal's structure and ground state.", "In a wide-gap oxide of Ti, V, Nb, Ta, Mo or W, the gap in r²SCAN is typically 0 to 15% below the measured edge of absorption, by our tests."], "values": {"mean_charges_e": {"La": 2.2, "Th": 2.78, "Ta": 2.94, "O": -1.31, "Cl": -0.75}, "mean_basin_volumes_Å3": {"La": 17.8, "Th": 17.7, "Ta": 9.3, "O": 12.1, "Cl": 24.7}}, "structure": {"cell": {"a": 9.377, "b": 5.465, "c": 9.391, "beta": 119.49}, "sites": [["La", "1a", 0, 0, 0], ["La", "1a", 0.2255, 0, 0.5066], ["La", "1a", 0.5008, 0, 0.285], ["La", "1b", 0.5861, 0.5, 0.678], ["Th", "1b", 0.3243, 0.5, 0.9218], ["Th", "1b", 0.8256, 0.5, 0.181], ["Ta", "1a", 0.5738, 0, 0.929], ["Ta", "1b", 0.2414, 0.5, 0.2602], ["O", "2c", 0.0616, 0.2703, 0.2285], ["O", "2c", 0.2733, 0.2697, 0.1128], ["O", "2c", 0.3831, 0.2654, 0.4324], ["O", "2c", 0.4295, 0.2376, 0.7599], ["O", "2c", 0.5426, 0.2396, 0.0724], ["O", "2c", 0.7517, 0.2372, 0.966], ["Cl", "1a", 0.1504, 0, 0.7866], ["Cl", "1a", 0.7154, 0, 0.6504], ["Cl", "1a", 0.8548, 0, 0.3489], ["Cl", "1b", 0.0975, 0.5, 0.5473], ["Cl", "1b", 0.6744, 0.5, 0.4028], ["Cl", "1b", 0.961, 0.5, 0.8338]], "relaxed_in": "r²SCAN", "starting_structure": "a calculated one from the Materials Project"}, "ground_state": {"method": "r²SCAN", "program": "our DFT code", "energy_above_hull_meV_per_atom": 0, "magnetic_order": "none"}, "run_times": {"this_property": ["Our DFT code, r²SCAN single point with Bader charges (26 atoms, 96 k-points): 43 s on 16 vCPUs (Intel Xeon)."]}}